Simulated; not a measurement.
{"series": "Ions by the loss of Cp from RhCp(CO)L (L neutral), in the gas", "what_changes": "the ligand L", "about": "These values are gathered from the members' own records, and the series may have further members that aren't given here. A pair of members is compared in the methods that have both. The methods disagree on it if two put it in opposite orders, each by more than any stated margin, and it's otherwise too close to tell if one is within that margin. Signs are counted likewise. A percentage is null where the mean size is within the margin. Agreement between methods doesn't show that they're right.", "quantities": [{"quantity": "the threshold at 0 K of dissociative attachment, with the electron on what is lost, in eV"}, {"quantity": "the threshold at 0 K of dissociative ionisation, in eV", "methods_and_checks": ["A threshold is the least energy that an electron has to bring for the parts at rest, with no barrier or resonance calculated, and a negative one means that the step gives out energy. Single points in PySCF, in a triple-zeta basis with diffuse functions (quadruple zeta for CCSD(T)), on ωB97X-D3(BJ) structures, with a shared spin–orbit shift and, unless the value is vertical, zero-point energy. A member may never have been made. Each ion has the lowest form that any start reached. Other isomers weren't searched for, and may lie lower. The check that follows covers only the members that are marked as within it. On 16 measured thresholds of dissociative ionisation (of halomethanes, three hydrides and three carbonyls), ωB97M-V is off by a mean of 0.25 eV (2.1%), which passes the limit of 3% that was set beforehand, as do its trends."], "members": [{"member": "e⁻ + RhCp(C2H4)(CO) → Rh(C2H4)(CO)⁺ + Cp + 2 e⁻ (L = C2H4, ethylene)", "note": "The triplet of Rh(C2H4)(CO)⁺ lies too close to its singlet to be sure of its spin.", "ωB97M-V": 10.76, "PBE0-D3(BJ)": 10.81, "r²SCAN-D4": 10.89, "B2GP-PLYP-D3(BJ)": 11.29}, {"member": "e⁻ + RhCp(vtms)(CO) → Rh(vtms)(CO)⁺ (rearranged) + Cp + 2 e⁻ (L = vtms, vinyltrimethylsilane)", "note": "Rh(vtms)(CO)⁺ has 1 new Rh–C contact at a bonding distance (2.34 Å). So this value isn't comparable with an intact ion's.", "ωB97M-V": 9.89, "PBE0-D3(BJ)": 9.87, "r²SCAN-D4": 9.87, "B2GP-PLYP-D3(BJ)": 10.34}, {"member": "e⁻ + RhCp(C2Me2)(CO) → Rh(C2Me2)(CO)⁺ + Cp + 2 e⁻ (L = C2Me2, 2-butyne)", "ωB97M-V": 10.14, "PBE0-D3(BJ)": 10.11, "r²SCAN-D4": 10.11, "B2GP-PLYP-D3(BJ)": 10.57}, {"member": "e⁻ + RhCp(CO)(N2) → Rh(CO)(N2)⁺ + Cp + 2 e⁻ (L = N2, dinitrogen)", "ωB97M-V": 10.58, "PBE0-D3(BJ)": 10.86, "r²SCAN-D4": 11.2, "B2GP-PLYP-D3(BJ)": 11.35}, {"member": "e⁻ + RhCp(CO)(CNMe) → Rh(CO)(CNMe)⁺ + Cp + 2 e⁻ (L = CNMe, methyl isocyanide)", "note": "The methods disagree on the spin of Rh(CO)(CNMe)⁺: the triplet is lower in ωB97M-V, by up to 0.06 eV. The relaxed Rh(CO)(CNMe)⁺ is taken as the singlet in every method.", "ωB97M-V": 10.22, "PBE0-D3(BJ)": 10.34, "r²SCAN-D4": 10.51, "B2GP-PLYP-D3(BJ)": 10.83}, {"member": "e⁻ + RhCp(CO)(PF3) → Rh(CO)(PF3)⁺ + Cp + 2 e⁻ (L = PF3, trifluorophosphine)", "ωB97M-V": 11.35, "PBE0-D3(BJ)": 11.39, "r²SCAN-D4": 11.46, "B2GP-PLYP-D3(BJ)": 11.9}, {"member": "e⁻ + RhCp(CO)(PH3) → Rh(CO)(PH3)⁺ + Cp + 2 e⁻ (L = PH3, phosphine)", "note": "The triplet of Rh(CO)(PH3)⁺ lies too close to its singlet to be sure of its spin.", "ωB97M-V": 10.48, "PBE0-D3(BJ)": 10.53, "r²SCAN-D4": 10.64, "B2GP-PLYP-D3(BJ)": 11.01}, {"member": "e⁻ + RhCp(CO)(PMe3) → Rh(CO)(PMe3)⁺ + Cp + 2 e⁻ (L = PMe3, trimethylphosphine)", "ωB97M-V": 9.77, "PBE0-D3(BJ)": 9.72, "r²SCAN-D4": 9.79, "B2GP-PLYP-D3(BJ)": 10.2}, {"member": "e⁻ + RhCp(CO)(NMe3) → Rh(CO)(NMe3)⁺ + Cp + 2 e⁻ (L = NMe3, trimethylamine)", "note": "The singlet of Rh(CO)(NMe3)⁺ lies too close to its triplet to be sure of its spin.", "ωB97M-V": 9.46, "PBE0-D3(BJ)": 9.45, "r²SCAN-D4": 9.67, "B2GP-PLYP-D3(BJ)": 10.01}, {"member": "e⁻ + RhCp(CO)(py) → Rh(CO)(py)⁺ + Cp + 2 e⁻ (L = py, pyridine)", "note": "The singlet of Rh(CO)(py)⁺ lies too close to its triplet to be sure of its spin.", "ωB97M-V": 9.38, "PBE0-D3(BJ)": 9.44, "r²SCAN-D4": 9.7, "B2GP-PLYP-D3(BJ)": 9.98}, {"member": "e⁻ + RhCp(CO)(NCMe) → Rh(CO)(NCMe)⁺ + Cp + 2 e⁻ (L = NCMe, acetonitrile)", "note": "The singlet of Rh(CO)(NCMe)⁺ lies too close to its triplet to be sure of its spin.", "ωB97M-V": 9.43, "PBE0-D3(BJ)": 9.59, "r²SCAN-D4": 9.86, "B2GP-PLYP-D3(BJ)": 10.12}, {"member": "e⁻ + RhCp(CO)(OH2) → Rh(CO)(OH2)⁺ + Cp + 2 e⁻ (L = OH2, aqua)", "note": "The singlet of Rh(CO)(OH2)⁺ lies too close to its triplet to be sure of its spin.", "ωB97M-V": 9.71, "PBE0-D3(BJ)": 9.81, "r²SCAN-D4": 10.06, "B2GP-PLYP-D3(BJ)": 10.3}, {"member": "e⁻ + RhCp(CO)(thf) → Rh(CO)(thf)⁺ + Cp + 2 e⁻ (L = thf, tetrahydrofuran)", "note": "The singlet of Rh(CO)(thf)⁺ lies too close to its triplet to be sure of its spin.", "ωB97M-V": 9.4, "PBE0-D3(BJ)": 9.43, "r²SCAN-D4": 9.66, "B2GP-PLYP-D3(BJ)": 9.94}, {"member": "e⁻ + RhCp(CO)(SMe2) → Rh(CO)(SMe2)⁺ + Cp + 2 e⁻ (L = SMe2, dimethyl sulfide)", "note": "The triplet of Rh(CO)(SMe2)⁺ lies too close to its singlet to be sure of its spin.", "ωB97M-V": 10.03, "PBE0-D3(BJ)": 10.01, "r²SCAN-D4": 10.09, "B2GP-PLYP-D3(BJ)": 10.52}], "agreement": {"margin": 0.05, "all methods": {"on_each_member's_sign": {"agree": 14, "disagree": 0}, "on_each_pair's_order": {"agree": 77, "disagree": 4, "too_close_to_tell": 10}}, "PBE0-D3(BJ) against ωB97M-V": {"on_each_member's_sign": {"agree": 14, "disagree": 0}, "on_each_pair's_order": {"agree": 83, "disagree": 1, "too_close_to_tell": 7}, "mean_difference": 0.0543, "mean_absolute_difference_as_percent_of_the_mean_size": 0.7, "mean_absolute_difference_in_changes_between_members_as_percent_of_their_mean_size": 14.4}, "r²SCAN-D4 against ωB97M-V": {"on_each_member's_sign": {"agree": 14, "disagree": 0}, "on_each_pair's_order": {"agree": 77, "disagree": 4, "too_close_to_tell": 10}, "mean_difference": 0.208, "mean_absolute_difference_as_percent_of_the_mean_size": 2.1, "mean_absolute_difference_in_changes_between_members_as_percent_of_their_mean_size": 31.6}, "B2GP-PLYP-D3(BJ) against ωB97M-V": {"on_each_member's_sign": {"agree": 14, "disagree": 0}, "on_each_pair's_order": {"agree": 82, "disagree": 2, "too_close_to_tell": 7}, "mean_difference": 0.554, "mean_absolute_difference_as_percent_of_the_mean_size": 5.5, "mean_absolute_difference_in_changes_between_members_as_percent_of_their_mean_size": 15.9}}}, {"quantity": "the threshold at 0 K of dissociative attachment, with the electron on what remains, in eV"}]}